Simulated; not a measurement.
{"formula": "Ba6AuZn2N", "space_group": "P2_1/c", "property": "Mössbauer parameters", "of": {"nucleus": "197Au"}, "method": {"name": "r²SCAN", "program": "dft", "known_error": "Those of linear gold(I) were 11 to 38% too small, and those of square-planar gold(III) up to 1.9 mm/s off, most of all where the measured one is near zero. These runs use the DFT code's usual PAW data, as the ground state did."}, "notes": ["The hyperfine field rests on the calculated magnetic order, leaves out its orbital and dipolar parts, which can be as large, and isn't given as a value. It has hardly been tested at this nucleus, and may be several times off.", "Spin–orbit coupling is left out, which can move the gradients at and beside Au. In our tests it moved some heavy elements' by next to nothing, and Bi's in Bi₂Se₃ by over half.", "The gradients are those of the magnetic state, whose order, uneven filling of the orbitals or slight distortion can give a site a gradient or an asymmetry that the structure's symmetry forbids.", "The line was fitted to shifts from −1.47 to +2.45 mm/s, so one outside that range may be further off."], "caution": "The crystal's structure or ground state is in some doubt; see the notes after the results.", "structure": {"cell": {"a": 7.894, "b": 8.504, "c": 13.764, "beta": 123.78}, "sites": [["Ba", "4e", 0.1575, 0.1741, 0.4444], ["Ba", "4e", 0.282, 0.7169, 0.4469], ["Ba", "4e", 0.3834, 0.0256, 0.2726], ["Au", "2a", 0, 0, 0], ["Zn", "4e", 0.212, 0.0878, 0.7487], ["N", "2d", 0.5, 0, 0.5]], "relaxed_in": "r²SCAN", "starting_structure": "a calculated one from the Alexandria database"}, "values": {"sites": {"Au": {"isomer_shift_mm_per_s": null, "quadrupole_splitting_mm_per_s": 0.37, "Vzz_1e21_V_per_m2": 3.44, "asymmetry": 0.37, "Vzz_axis": "at 47° to its shortest bond (to Ba)", "contact_hyperfine_field_T": null}}}, "ground_state": {"method": "r²SCAN", "program": "dft", "energy_above_hull_meV_per_atom": 57, "magnetic_order": "antiferromagnetic"}, "notes_on_the_results": {"notes": ["The parameters are for atoms at rest. Velocities are for the γ ray of 77.3 keV. The splitting has the sign of eQVzz, for the ground level's tabulated quadrupole moment Q of +547 mb (Stone, IAEA, INDC(NDS)-0833, 2021).", "At Au the isomer shift comes out as +9.39 mm/s.", "At Au the calculation gives a contact hyperfine field of zero.", "The isomer shift is against a source in Pt, from the density at the nucleus by a straight line that is fitted to the measured shifts of 12 sites. It misses those by nearly a fifth of their range, so the shift isn't given as a value.", "The remaining notes are on the crystal's structure and ground state.", "Only some starts reach its moments, and DFT often gives such a metal moments that the real one lacks, so this one's may not be real."]}, "run_times": {"this_property": ["r²SCAN single point with electric field gradients (20 atoms, 240 k-points, spin-polarised): 9.5 min on 16 vCPUs (Intel Xeon).", "r²SCAN single point with electric field gradients on a coarser k-mesh as a check (20 atoms, 120 k-points, spin-polarised): 17 min on 16 vCPUs (Intel Xeon).", "Together these used 7.0 vCPU-hours."]}}